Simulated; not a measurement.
{"formula": "Y2Fe5Al5", "space_group": "Pmmm", "property": "orbital make-up of the electronic states", "method": {"name": "r²SCAN, with Löwdin's projections of the states", "program": "our DFT code", "known_error": "In our tests on 61 crystals, our DFT code and VASP agreed within 0.05 eV on a centre and 1 point on a share nine times in ten, but another choice of orbitals often changes a share by 10 to 60% of itself, and typically moves a centre by 0.1 eV, or by 0.3 for an early metal's d and 0.7 for a metal's p."}, "notes": ["Our DFT code projects the states on free atoms' orbitals, made orthogonal by Löwdin's method, and our own script averages over energy, so counts and shares are approximate.", "A shell's centre is the mean energy of the middle 80% of its filled states, over all its element's atoms, and its marks are the means around their 10% and 90% points. Its count includes its share of the bonds, so a formally empty shell has one too.", "Energies are from the Fermi level, and states are counted down to −12 eV, or −17 for Y 4d and Al 3p. A shell may have gaps between its marks, so its centre is a mean and needn't be a level. Weight in a distant band can pull a mark far out, and the centre too.", "Densities of states are of both spins, and are converged to about 5%, except beside narrow peaks and in dips. Those at the Fermi level are averaged over about 0.1 eV, so beside a steep edge they take in its tail.", "The rest of the states lies in shells that aren't named, such as most elements' outer s, or in no orbital, as between the atoms. Most metals' empty p shells aren't projected on, so their neighbours' counts and shares take in part of that weight.", "The d shell of Y is wide enough to take in part of the neighbours' states, so its weight in the filled states and at the Fermi level can be too high.", "The remaining notes are on the crystal's structure and ground state.", "r²SCAN puts the magnetic metals Cr, Fe and Co too low in energy beside many of their compounds, so one that has been made can seem unstable, most of all where that element is among its competing phases.", "r²SCAN can give a metal moments that are too large, or that the real one lacks, and can choose the wrong order."], "structure": {"cell": {"a": 4.137, "b": 5.176, "c": 9.102}, "sites": [["Y", "1a", 0, 0, 0], ["Y", "1g", 0, 0.5, 0.5], ["Fe", "1d", 0.5, 0, 0.5], ["Fe", "4v", 0.5, 0.247, 0.2569], ["Al", "1f", 0.5, 0.5, 0], ["Al", "2q", 0, 0, 0.3315], ["Al", "2r", 0, 0.5, 0.1825]], "relaxed_in": "r²SCAN", "starting_structure": "a calculated one from the Alexandria database"}, "values": {"filled_shells": {"Y 4d": {"electrons_per_atom": 2.3, "centre_eV": -2.06, "lower_mark_eV": -5.8, "upper_mark_eV": -0.3}, "Fe 3d": {"electrons_per_atom": 6.8, "centre_eV": -2.43, "lower_mark_eV": -4.0, "upper_mark_eV": -0.7}, "Al 3p": {"electrons_per_atom": 2.4, "centre_eV": -3.13, "lower_mark_eV": -6.6, "upper_mark_eV": -0.7}}, "states_at_the_fermi_level_per_eV_per_atom": 0.53, "mean_states_per_eV_per_atom_in_ranges_from_the_fermi_level": {"−1.5 to 0 eV": 0.87, "−0.3 to 0 eV": 0.59, "0 to 0.3 eV": 0.54, "0 to 1.5 eV": 0.59}, "shares_at_the_fermi_level_percent": {"Fe 3d": 48, "Al 3p": 20, "Y 4d": 18, "the rest": 15}, "states_at_the_fermi_level_per_eV_per_atom_of_its_element": {"Y 4d": 0.57, "Fe 3d": 0.61, "Al 3p": 0.25}}, "ground_state": {"method": "r²SCAN", "program": "our DFT code", "energy_above_hull_meV_per_atom": 86, "magnetic_order": "antiferromagnetic"}, "notes_on_the_results": {"notes": ["Within 1.5 eV of the Fermi level the density of states, per eV and atom and averaged over about 0.1 eV, is highest (1.10) at −0.90 eV. Within 1.5 eV of the Fermi level it is lowest (0.47) at +1.10 eV."]}, "run_times": {"this_property": ["Our DFT code, r²SCAN single point with density of states (24 atoms, 140 k-points, 832-point k-mesh for the density of states, spin-polarised): 5.1 min on 16 vCPUs (Intel Xeon)."]}}